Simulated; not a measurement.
{"formula": "RbCa2NpO6", "space_group": "R3", "property": "spin–orbit splittings at the band edges", "method": {"name": "r²SCAN with spin–orbit coupling", "program": "dft", "known_error": "In our tests on 11 semiconductors with no atom heavier than tellurium, r²SCAN's split-off energies were typically 5% under the measured ones (in Carrier and Wei, arXiv:cond-mat/0403409), while its gaps are usually too narrow, and its spin splittings have had only one test against measurement (Sakano et al., arXiv:1205.3005)."}, "notes": ["The bands, and so the gap, were made self-consistent with spin–orbit coupling, with no atom moved.", "Coordinates of k are in the reciprocal axes of the conventional cell.", "The remaining notes are on the crystal's structure and ground state.", "Where empty 5f levels set the gap, that in r²SCAN can be far narrower than a hybrid functional's, and we haven't tested it against measurement.", "With spin–orbit coupling a gap in r²SCAN is usually too narrow, so it needn't be nearer the real one than the gap without."], "caution": "Some of these results are doubtful; see the notes after them.", "structure": {"cell": {"a": 5.948, "c": 16.008}, "sites": [["Rb", "3a", 0, 0, 0], ["Ca", "3a", 0, 0, 0.2146], ["Ca", "3a", 0, 0, 0.7372], ["Np", "3a", 0, 0, 0.5344], ["O", "9b", 0.0051, 0.3001, 0.4705], ["O", "9b", 0.1139, 0.7332, 0.281]], "relaxed_in": "r²SCAN", "starting_structure": "a calculated one from the Alexandria database"}, "values": {"r²SCAN_gap_without_the_coupling_eV": 1.61, "r²SCAN_gap_with_the_coupling_eV": 1.31, "valence_top_at": "near k = (0.03, 0.07, 1.49)", "conduction_bottom_at": "near k = (0.29, −0.21, 0.38)", "valence_spin_splitting_meV": 44, "valence_spin_splitting_coefficient_α_eV_Å": 0.21, "conduction_spin_splitting_meV": 29}, "ground_state": {"method": "r²SCAN", "program": "dft", "energy_above_hull_meV_per_atom": 92, "magnetic_order": "none"}, "notes_on_the_results": {"notes": ["r²SCAN's gap with the coupling, 1.31 eV, is well under HSE06's with spin–orbit coupling, 2.95, which can make the spin splittings many times too large.", "Without the coupling, neither edge is a threefold level that lies clear of the other bands, so no split-off energy is given.", "Spins at the valence edge: the band's two branches lie 44 meV apart. The edge lies 0.113 Å⁻¹ from the zone-boundary point k = (0, 0, 1.5), where time reversal makes them meet, and 12 meV higher than the band there. Near that point they part by 2αk, with a linear coefficient α of 0.21 eV Å across [0 0 1] and next to nothing along it. The spins point towards the point or away from it, in a radial pattern. Their component along any one axis makes up at most 50% of their squared length, with each direction of k weighted by its splitting squared. Rashba's pattern makes up 8% of the spins' squared length, with the same weights.", "Spins at the conduction edge: the band's two branches lie 29 meV apart. The edge is a valley away from the k-points at which time reversal makes them meet, so it has no linear coefficient."]}, "run_times": {"this_property": ["r²SCAN+SOC single point with band energies (10 atoms, 4×4×4 k-mesh, with a search for the band edges over many further k-points): 1.9 min on 16 vCPUs (Intel Xeon)."]}}